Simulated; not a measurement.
{"formula": "In3VO6", "space_group": "R-3", "property": "surface energy and work function", "of": {"face": "(1 0 -1 1)", "terminations": ["O, with In at 0.22 Å beneath it as cut", "O, with In at 0.32 Å, O at 0.65 Å and InO2 at 1.42 Å beneath it as cut"]}, "method": {"name": "r²SCAN on a slab", "program": "dft", "known_error": "In our r²SCAN tests on four faces of Fe and Ni, work functions were 0.25 to 1.0 eV too low, and Fe's mean surface energy matched measurement; other magnets' are untested."}, "notes": ["The slab was started in the crystal's magnetic order, and no other was tried at the face.", "The surface stress is rough: in our test on one face of a metal, it went from 0.8 to 1.9 N/m with the mesh and the thickness.", "The moments are sizes, for each element's outermost atoms, however deep those lie. Each is within a sphere whose radius is about 0.4 of its atom's shortest bond, so a change in that bond at the face changes the value by that alone.", "The cut breaks 15.2 In–O (2.14 to 2.27 Å) and 2.5 V–O (1.98 Å) bonds per nm², for the two new faces together.", "The slab's two sides differ, so its energy and stress are their means, and any pair of numbers is in the order of the terminations.", "The slab's atoms weren't shaken in DFT, so any distortion that orders the orbitals at the face may have been missed. In our tests with a U on six faces whose ions have a choice of orbitals, shaking lowered two surface energies, by 12 and 23%.", "The slab is bare and stoichiometric. A learned potential (PET-OMat) chose its cut and starting positions, from which r²SCAN relaxed it, with its middle held. A reconstruction may have been missed, and no other thickness was tried.", "The remaining notes are on the crystal's structure and ground state.", "Without a U, r²SCAN can turn an insulating oxide or halide with moments into a metal.", "r²SCAN can give a metal moments that are too large, or that the real one lacks, and can choose the wrong order."], "caution": "Some of these results are doubtful; see the notes after them.", "values": {"mean_surface_energy_J_per_m2": 1.2, "work_function_eV": [4.23, 5.02], "mean_tensile_surface_stress_averaged_over_directions_N_per_m": 2.6, "outer_atoms_move_out_from_slab_middle_A": [{"O": 0.05}, {"O": -0.2}], "moment_within_spheres_of_topmost_atoms_μB": [{"V": 0.72}, {"V": 0.71}], "their_moment_within_spheres_in_the_crystal_μB": [{"V": 1.5}, {"V": 1.53}]}, "structure": {"cell": {"a": 8.992, "c": 10.613}, "sites": [["In", "18f", 0.0418, 0.2669, 0.2071], ["V", "3a", 0, 0, 0], ["V", "3b", 0, 0, 0.5], ["O", "18f", 0.024, 0.2058, 0.4027], ["O", "18f", 0.0262, 0.1854, 0.881]], "relaxed_in": "r²SCAN", "starting_structure": "a calculated one from the Alexandria database", "slab": {"atoms": 40, "thickness_A": 12.5, "surface_cell": {"a": 6.25, "b": 6.34, "gamma": 91.6}}}, "ground_state": {"method": "r²SCAN", "program": "dft", "energy_above_hull_meV_per_atom": 38, "magnetic_order": "ferromagnetic", "kind_of_order_is_decided_in_this_method": false}, "notes_on_the_results": {"notes": ["In r²SCAN+U (U = 1 eV on V) the crystal has a gap of 0.44 eV. Here it's relaxed and cut without the U, which our slabs keep only for closed shells, or for magnets with a clear gap. The slab's d or f electrons may still have settled in other orbitals than the crystal's, which isn't checked directly.", "Another cut of this face gives 1.26 J/m², as the mean of its two sides.", "The remaining notes are on the crystal's structure and ground state.", "The magnetic order is undecided, since the lowest states are too close to rank with confidence.", "A distortion to a lower symmetry strains the crystal by up to 1.0% and shifts atoms by up to 0.03 Å, which is averaged out in the structure that is given."]}, "run_times": {"this_property": ["The learned potential PET-OMat, first guess at the structure, which DFT may not use (20 atoms): 9 s on 4 vCPUs (AMD EPYC).", "The learned potential PET-OMat, screening and relaxations of candidate slabs, 7 runs: from 11 s (at most 96 atoms) to 5.8 min (at most 96 atoms, 12 faces) on 16 vCPUs (AMD EPYC), summing to 16 min.", "r²SCAN relaxation in a fixed cell, 5 runs (spin-polarised, cell with vacuum): from 14 min (40 atoms, 36 k-points, 23 steps) to 22 min (80 atoms, 20 k-points, 14 steps) on 16 vCPUs (AMD EPYC), summing to 98 min.", "r²SCAN single point, 9 runs (spin-polarised): from 3.3 min (20 atoms, 891 k-points) to 28 min (140 atoms, 24 k-points, cell with vacuum) on 16 vCPUs (AMD EPYC), summing to 1.8 h.", "r²SCAN single point with band energies, 2 runs (spin-polarised, cell with vacuum): 14 min (120 atoms, 27 k-points, bands at 11 k-points) and 21 min (80 atoms, 42 k-points, bands at 17 k-points) on 16 vCPUs (AMD EPYC).", "Together these used 69 vCPU-hours.", "These runs were for 5 cuts of its faces together."]}}